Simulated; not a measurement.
{"formula": "NiPdNbTe3", "space_group": "P2_1/m", "property": "relaxed structure and formation energy", "method": {"name": "r²SCAN+rVV10", "program": "dft", "known_error": "On layered crystals in our tests, it missed measured formation enthalpies by 0.08 eV per atom and volumes by 1.9% on average. Its competing phases and elements may have used any of our builds. Put on one zero, their energies agreed within 0.13 meV per atom in nine of ten, but about one magnetic run in fifty ended in another state."}, "notes": ["The values with spin–orbit coupling rest on a further run, with no atom moved. All the others leave it out.", "The hull is built from a list of measured and predicted phases of these elements, in the same method. Most of those were relaxed by a learned potential and then loosely by DFT, which in a few left the potential's cell as it was.", "In our tests the cohesive energies of 22 transition metals missed by 0.4 eV per atom on average, and a compound carries its elements' errors in proportion.", "The states at the Fermi level are averaged over about 0.1 eV.", "A label such as Te1 counts that element's sites, in the structure's order."], "structure": {"cell": {"a": 7.667, "b": 3.719, "c": 10.39, "beta": 106.19}, "sites": [["Ni", "2e", 0.0923, 0.25, 0.0886], ["Pd", "2e", 0.5567, 0.25, 0.4249], ["Nb", "2e", 0.7228, 0.25, 0.7069], ["Te", "2e", 0.0813, 0.25, 0.8415], ["Te", "2e", 0.191, 0.25, 0.4784], ["Te", "2e", 0.4369, 0.25, 0.1572]], "relaxed_in": "r²SCAN+rVV10", "before_relaxation": {"source": "a calculated one from the Open Quantum Materials Database", "space_group": "P2_1/m", "cell": {"a": 7.763, "b": 3.747, "c": 10.591, "beta": 106.43}, "sites": [["Ni", "2e", 0.1023, 0.25, 0.0896], ["Pd", "2e", 0.5613, 0.25, 0.4276], ["Nb", "2e", 0.7168, 0.25, 0.7067], ["Te", "2e", 0.073, 0.25, 0.8429], ["Te", "2e", 0.1888, 0.25, 0.4731], ["Te", "2e", 0.4461, 0.25, 0.1616]]}}, "values": {"formation_energy_eV_per_atom": -0.431, "energy_above_hull_meV_per_atom": 30, "cohesive_energy_eV_per_atom": 4.37, "band_gap_eV": 0.0, "states_at_fermi_level_per_eV_per_atom": 0.44, "unenhanced_sommerfeld_coefficient_mJ_per_K2_per_mol_of_atoms": 1.05, "density_g_per_cm3": 7.48, "volume_Å3_per_atom": 23.71, "magnetic_order": "none", "formation_energy_with_spin_orbit_eV_per_atom": -0.424, "band_gap_with_spin_orbit_eV": 0.0, "states_at_fermi_level_with_spin_orbit_per_eV_per_atom": 0.46, "dimensions_of_bonding": 2, "is_polar": false, "nearest_neighbours_Å": {"Ni–Te": 2.51, "Pd–Te": 2.67, "Nb–Te": 2.71}, "neighbours": {"Ni": "4 Te (2 at 2.51, 1 at 2.54 and 1 at 2.55 Å), 2 Ni at 2.72 Å and 2 Nb at 2.88 Å [NiTe₄ tetrahedron, angles 91 to 121°]", "Pd": "4 Te (2 at 2.67, 1 at 2.68 and 1 at 3.01 Å), 2 Pd at 2.72 Å and 3 Nb (1 at 2.85 and 2 at 2.88 Å)", "Nb": "5 Te (1 at 2.71, 2 at 2.81 and 2 at 2.88 Å), 3 Pd (1 at 2.85 and 2 at 2.88 Å) and 2 Ni at 2.88 Å", "Te1": "3 Ni (2 at 2.51 and 1 at 2.55 Å) and 1 Nb at 2.71 Å", "Te2": "3 Pd (2 at 2.67 and 1 at 3.01 Å) and 2 Nb at 2.88 Å", "Te3": "1 Ni at 2.54 Å, 1 Pd at 2.68 Å and 2 Nb at 2.81 Å"}, "shortest_distances_of_other_pairs_Å": {"Nb–Nb": 3.72}, "lowest_mixture_of_other_formulas": [{"formula": "NbNiTe2", "space_group": "Pmna", "share_of_atoms": 0.444, "formation_energy_eV_per_atom": -0.493, "structure_is_from": "the Materials Project"}, {"formula": "Pd3Te2", "space_group": "R32", "share_of_atoms": 0.208, "formation_energy_eV_per_atom": -0.389, "structure_is_from": "OQMD"}, {"formula": "Nb2Pd3Te8", "space_group": "Pbam", "share_of_atoms": 0.181, "formation_energy_eV_per_atom": -0.472, "structure_is_by_analogy": true}, {"formula": "NbNi2Te3", "space_group": "P2_1/m", "share_of_atoms": 0.167, "formation_energy_eV_per_atom": -0.421, "structure_is_by_analogy": true}], "energy_above_that_mixture_meV_per_atom": 25}, "notes_on_the_results": {"notes": ["DFT reaches this structure both by itself and after a learned potential has taken the relaxation's first steps. No distortion of lower symmetry was looked for, except any that an order of spins or orbitals brings, so the crystal may be unstable against one.", "Through its 4 Te, Ni shares edges with 2 Ni and 2 Nb, and corners with 2 Ni (Ni–Te–Ni 96°), 1 Pd and 1 Nb. Through its 4 Te, Pd shares edges with 2 Pd and 3 Nb, and corners with 1 Ni, 2 Pd (Pd–Te–Pd 88°) and 2 Nb. Through its 5 Te, Nb shares edges with 2 Ni, 3 Pd and 2 Nb, and corners with 1 Ni and 2 Pd.", "The strongest bonds, judged by their lengths, form layers, and the shortest contact between those is Te–Te at 3.60 Å.", "The formation energy is relative to ferromagnetic fcc Ni, fcc Pd (ferromagnetic in r²SCAN+rVV10, unlike the real metal; the moments lower that metal by about 10 meV per Pd atom), bcc Nb and trigonal Te.", "The crystal lies 30 meV per atom above another structure of this formula, one from OQMD in space group P2_1/m too but with its atoms arranged differently. That structure has a formation energy of −0.461 eV per atom and 23.9 Å³ per atom, and is listed with 12 atoms in its primitive cell. On its own mesh of k-points, that structure's gap is zero in r²SCAN+rVV10.", "No lower state came from starting with parallel or opposed spins."]}, "run_times": {"relaxation_and_ground_state": ["The learned potential PET-OMat, first guess at the structure, which DFT may not use (12 atoms): 16 s on 4 vCPUs (AMD EPYC).", "r²SCAN+rVV10 single point, 2 runs (12 atoms, 36 k-points, spin-polarised): 15 to 21 s each on 4 vCPUs (AMD EPYC).", "r²SCAN+rVV10 single point, 11 runs (light settings): from 6 s (12 atoms, 120 k-points) to 53 s (24 atoms, 60 k-points, spin-polarised) on 16 vCPUs, summing to 4.0 min.", "r²SCAN+rVV10 relaxation, 4 runs (12 atoms): from 8 s (60 k-points, 5 steps) to 63 s (320 k-points, 5 steps) on 16 vCPUs, summing to 2.0 min.", "r²SCAN+rVV10 single point with band energies (12 atoms, 160 k-points, bands at 234 k-points): 18 s on 16 vCPUs (AMD EPYC).", "r²SCAN+rVV10 single point with density of states (12 atoms, 70 k-points, 560-point k-mesh for the density of states): 19 s on 16 vCPUs (AMD EPYC).", "r²SCAN+rVV10+SOC single point with density of states (12 atoms, 70 k-points, 560-point k-mesh for the density of states): 85 s on 16 vCPUs (Intel Xeon).", "Together these used 2.2 vCPU-hours."]}}